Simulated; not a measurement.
{"formula": "YCo4Si", "space_group": "P-6m2", "property": "magnetic moments under pressure", "method": {"name": "r²SCAN, from cells of slightly less and more volume with the shape and atoms relaxed, at 0 K", "program": "dft", "known_error": "In our tests of r²SCAN on three strongly magnetic metals, the net moment's fall with pressure was within 12% of the measured one in two of them, but three times too small in YFe₂, and in 29 crystals whose d ln m/d ln V was 1 or more, another meta-GGA found no magnetic order in half, and typically differed by a factor of two in the rest."}, "notes": ["The remaining notes are on the crystal's structure and ground state.", "r²SCAN puts the magnetic metals Cr, Fe and Co too low in energy beside many of their compounds, so one that has been made can seem unstable, most of all where that element is among its competing phases.", "r²SCAN can give a metal moments that are too large, or that the real one lacks, and can choose the wrong order."], "structure": {"cell": {"a": 5.037, "c": 3.767}, "sites": [["Y", "1a", 0, 0, 0], ["Co", "1c", "1/3", "2/3", 0], ["Co", "3k", 0.5002, 0.4998, 0.5], ["Si", "1e", "2/3", "1/3", 0]], "relaxed_in": "r²SCAN", "starting_structure": "a calculated one from the Materials Project"}, "values": {"log_moment_slope_with_log_volume": 1.04, "hydrostatic_bulk_modulus_GPa": 148}, "ground_state": {"method": "r²SCAN", "program": "dft", "energy_above_hull_meV_per_atom": 84, "magnetic_order": "ferromagnetic"}, "notes_on_the_results": {"notes": ["With 2% less and more volume (steps of 0.02 in ln V), and the shape and atoms relaxed, in the same magnetic order, the pressure changes by +3.11 and −2.83 GPa, which is a bulk modulus of 148 GPa. Each 1% of volume changes a by 0.37% and c by 0.26%.", "The integral of the spin density's size, which is 1.29 μB per atom, changes by −2.10% when squeezed and by +2.06% when stretched, so d ln m/d ln V is 1.04. The net moment changes by −0.107 and +0.107 μB per formula unit."]}, "run_times": {"this_property": ["r²SCAN relaxation in a fixed cell, 7 runs (6 atoms, 1,300 k-points, spin-polarised): from 7 s (1 step) to 22 s (3 steps) on 16 vCPUs (AMD EPYC), summing to 1.8 min."]}}